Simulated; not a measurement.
{"formula": "Sc2Ga2Te", "space_group": "R-3m", "property": "electron–phonon coupling and superconductivity", "method": {"name": "Harmonic phonons and their coupling to the electrons by linear response in PBEsol, with spin–orbit coupling, and then the isotropic Eliashberg equations, with an assumed μ* of 0.13, the conventional value (arXiv:cond-mat/9604124), which we take at the phonons' root mean square energy", "program": "dft", "known_error": "In our tests on 11 heavy superconductors it gave 0.4 to 3.4 times the measured transition temperatures, and typically 0.8 times."}, "notes": ["The mesh of phonons stands for a supercell 12 Å wide. The electrons' smearing of 0.4 eV, with which the phonons were calculated, can hide a weak charge-density wave. For the sums over the Fermi surface, the phonons and their coupling were interpolated onto a much denser mesh.", "A transition temperature of zero means that none was found down to 0.1 K.", "It's in PBEsol since we don't run r²SCAN's linear response with spin–orbit coupling."], "caution": "Some of these results are doubtful; see the notes after them.", "values": {"electron_phonon_coupling_lambda": 0.14, "lambda_by_the_element_that_moves": {"Sc": 0.07, "Ga": 0.05, "Te": 0.03}, "three_lowest_branches_share_of_lambda_percent": 24, "most_strongly_coupled_share_of_the_zone_that_gives_half_of_lambda_percent": 30, "superconducting_temperature_K": 0.0, "superconducting_temperature_at_other_mu_star_K": {"0.10": 0, "0.16": 0}, "superconducting_temperature_anisotropic_K": 0.0, "sommerfeld_coefficient_with_phonon_enhancement_mJ_per_K2_per_mol_of_formula_units": 2.6, "states_of_both_spins_at_fermi_level_per_eV_per_atom": 0.2, "plasma_energy_eV": 2.7, "root_mean_square_fermi_speed_1e6_m_per_s": 0.54, "coupling_weighted_logarithmic_mean_phonon_energy_meV": 18, "coupling_weighted_root_mean_square_phonon_energy_meV": 21, "lambda_times_mean_square_phonon_energy_meV2": 63, "phonon_energy_below_which_half_of_lambda_lies_meV": 22, "highest_phonon_energy_meV": 34}, "structure": {"cell": {"a": 4.054, "c": 22.518}, "sites": [["Sc", "6c", 0, 0, 0.4156], ["Ga", "6c", 0, 0, 0.1828], ["Te", "3a", 0, 0, 0]], "relaxed_in": "r²SCAN", "starting_structure": "a guess, made by putting other elements into another crystal's structure, and relaxing or resizing it with learned potentials"}, "ground_state": {"method": "r²SCAN", "program": "dft", "energy_above_hull_meV_per_atom": 3, "magnetic_order": "none"}, "notes_on_the_results": {"notes": ["The values aren't for the structure given, but for the one to which it relaxes again in PBEsol without spin–orbit coupling, where its volume is 3.4% smaller.", "With an eighth of the points on the mesh for the Fermi surface, λ comes out 2% lower. The full mesh's density of states is within 3% of the converged one. The phonons' own mesh wasn't refined. At q = (0, 0, 1.5) and q = (0.5, 0, 0.5) in the reciprocal axes of the cell that is given, where a distortion would double the primitive cell, the phonons are merely interpolated, so an instability there could be missed."]}, "run_times": {"this_property": ["PBEsol single point, 2 runs (5 atoms): 6 s (100 k-points) and 8 s (864 k-points) on 4 vCPUs (Intel Xeon).", "PBEsol relaxation (5 atoms, 392 k-points, 5 steps): 15 s on 4 vCPUs (Intel Xeon).", "PBEsol+SOC DFPT electron–phonon coupling with its ground state, Boltzmann resistivity and Eliashberg equations (5 atoms, 432 k-points, 16-point q-mesh, 8,192-point fine k- and q-mesh): 15 min on 60 vCPUs (Intel Xeon).", "Together these used 15 vCPU-hours."]}}